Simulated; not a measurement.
{"formula": "InN", "space_group": "P6_3mc", "property": "a dopant's or impurity's charge states, levels and formation energy", "of": {"defect": "Sr on In's site"}, "series": ["Guests on In's site in InN (P6_3mc)", "Sr on In's site in different crystals"], "results": {"r²SCAN": {"method": {"name": "r²SCAN supercell at one k-point, searched from several starting structures in PBEsol, corrected for its size, and set against HSE06's band edges, with the energies of the states that are stable or nearly so from a larger supercell of 140 atoms at four k-points", "program": "VASP 6.6.1 for the supercells and the alignment of the band edges, and our DFT code for the host's permittivities, gap in HSE06 and competing phases, with our own scripts for the search, the relaxations and the size correction", "known_error": "As it's run here, 23 levels of single acceptors were 0.20 eV from measured ones on average, or 48% of their mean depth, and mostly too deep. It gave no value for 1 more, which may be the harder ones. For impurities of all sorts it missed our pass mark in Ge, since it lacked over a fifth of the levels and it often mistook the change from one guest to another: 29 levels were 24% of the gap off on average, and mostly too high. The tests of the method as it's run here weren't blind: the calculation, and our rules for which values count, were refined after results on those cases had been seen, though nothing was fitted to them. With earlier builds and no larger supercell, a blind test missed our pass mark on 15 acceptors, whose depths were 0.20 eV from measured ones on average (75% of the mean depth), and mostly too large. Formation energies were checked only for 8 interstitial 3d metals in Si, and were 0.43 eV (16%) from measured ones on average, and mostly too low.", "formation_energies": "They are VASP's, all raised by 0.01 eV, which is our DFT code's difference from it on single points at a charge of 0, each with its own elements. That is because VASP's PAW files here are lighter."}, "values": {"host_band_gap_in_HSE06_eV": 0.68, "stable_charges": [0, -1], "transition_levels": [{"charges": "0/-1", "above_valence_band_eV": 0.56, "below_conduction_band_eV": 0.12}], "formation_energy_with_fermi_level_at_valence_band_top_eV": {"0": 2.82, "-1": 3.38}, "formation_energy_with_fermi_level_in_mid_gap_eV": 2.82, "growth_for_these_energies": {"chemical_potentials_from_elements_at_0_K_eV": {"Sr": -2.06, "In": 0.0}, "in_equilibrium_with": ["elemental In", "solid SrIn₆ from Alexandria"]}, "unpaired_electrons": {"0": 1, "-1": 0}}, "bader_charges": {"method": "Bader's partition of r²SCAN's density in our DFT code, on VASP's structures and spins, in units of e. They are usually much smaller than formal charges.", "by_the_cell's_charge": {"0": {"guest": 1.47, "atom_that_it_replaces": 1.55, "nearest_neighbours": [{"element": "N", "count": 4, "mean_charge": -1.55, "in_the_perfect_crystal": -1.55}]}, "−1": {"guest": 1.45, "atom_that_it_replaces": 1.55, "nearest_neighbours": [{"element": "N", "count": 4, "mean_charge": -1.62, "in_the_perfect_crystal": -1.55}]}}}, "second_code": {"method": "Our DFT code repeated the stable states in r²SCAN as single points on VASP's structures and spins, with its own PAW files and its own energies of the elements. It then searched each for a lower electronic state, with the spin free and the atoms held. The structures, the band edges, any change in a larger supercell and any hydrogen-like estimate are taken from the first calculation, so those aren't checked.", "levels_above_valence_band": {"(0/−1)": {"VASP_eV": 0.56, "dft_eV": 0.55, "difference_as_percent_of_the_gap": -0.6}}, "formation_energy_from_the_elements_in_mid_gap": {"VASP_eV": 0.75, "dft_eV": 0.76, "difference_as_percent": 2.0}, "search_by_charge": {"0": "It found no state more than 0.05 eV lower.", "−1": "It found no state more than 0.05 eV lower."}}}, "HSE06": {"method": {"name": "HSE06 supercell at one k-point, with the atoms relaxed from where r²SCAN left them after a search in PBEsol, and corrected for its size, with r²SCAN's changes of energy in a larger supercell of 140 atoms at four k-points", "program": "Our DFT code, after the semilocal runs in VASP 6.6.1, with our own scripts for the search, the relaxations and the size correction", "known_error": "As it's run here, 22 levels of single acceptors were 0.12 eV from measured ones on average, or 29% of their mean depth. It gave no value for 2 more, which may be the harder ones. For impurities of all sorts it missed our pass mark in Ge, since it lacked over a fifth of the levels and it often mistook the change from one guest to another: 30 levels were 24% of the gap off on average, and mostly too high. The tests of the method as it's run here weren't blind: the calculation, and our rules for which values count, were refined after results on those cases had been seen, though nothing was fitted to them."}, "values": {"host_band_gap_eV": 0.68, "stable_charges": [0, -1], "transition_levels": [{"charges": "0/-1", "above_valence_band_eV": 0.35, "below_conduction_band_eV": 0.33}], "capture_of_a_carrier": {"check_of_the_relaxation_energy": {"method": "r²SCAN in VASP, on its own structures, corrected for each cell's size", "in_the_first_supercell_at_one_k_point_eV": 0.15, "in_140_atoms_with_four_k_points_eV": 0.07, "note": "With those four the defect's level is a partly filled band, which can hide a real Jahn–Teller distortion, so that cell's value may itself be too low."}, "doubt": "In r²SCAN a larger supercell with four k-points makes the relaxation energy 53% lower. With those four the defect's level is a partly filled band, which can hide a real Jahn–Teller distortion, so that cell's value may itself be too low. Neither cell's value is known to be right. This capture's own is the first cell's, so it and the distance, Huang–Rhys factor, barrier and emission that go with it can't be trusted. The zero-phonon line doesn't depend on it.", "charge_before": -1, "captures": "hole", "zero_phonon_line_eV": 0.35, "relaxation_energy_eV": null, "mean_phonon_energy_meV": null, "huang_rhys_factor": null, "classical_barrier_to_nonradiative_capture_eV": null, "emission_peak_if_radiative_eV": null, "emission_width_at_300_K_eV": null}}}, "DD-RSH-CAM": {"method": {"name": "DD-RSH-CAM supercell at one k-point, with the atoms relaxed from where r²SCAN left them after a search in PBEsol, and from its own state with a further hole, and corrected for its size, with r²SCAN's changes of energy in a larger supercell of 140 atoms at four k-points", "program": "Our DFT code, after the semilocal runs in VASP 6.6.1, with our own scripts for the search, the relaxations and the size correction", "known_error": "As it's run here, 20 levels of single acceptors were 0.53 eV from measured ones on average, or 122% of their mean depth, and mostly too deep. We count that as a miss. It gave no value for 4 more, which may be the harder ones. For impurities of all sorts it missed our pass mark in Ge, since it lacked over a fifth of the levels and it often mistook the change from one guest to another: 30 levels were 23% of the gap off on average, and mostly too high. The tests of the method as it's run here weren't blind: the calculation, and our rules for which values count, were refined after results on those cases had been seen, though nothing was fitted to them."}, "values": {"host_band_gap_eV": 0.68, "stable_charges": [1, 0, -1], "further_charges_may_be_stable": true, "transition_levels": [{"charges": "+1/0", "above_valence_band_eV": 0.3, "below_conduction_band_eV": 0.38}, {"charges": "0/-1", "above_valence_band_eV": 0.63, "below_conduction_band_eV": 0.05}]}}}, "agreement": "The functionals r²SCAN, HSE06 and DD-RSH-CAM agree that this defect can turn negative (an acceptor level), but not on whether it can also turn positive (a donor level): in r²SCAN and HSE06 it is stable at a charge of 0 and −1; in DD-RSH-CAM at +1, 0 and −1. A level counts here however deep it is, and needn't dope the crystal. Further charges may be stable in DD-RSH-CAM. The one level that can be compared is (0/−1): r²SCAN, HSE06 and DD-RSH-CAM put it 82%, 51% and 93% of the way up their gaps, and differ by 42% of the gap. These results aren't independent: the hybrids start from r²SCAN's structures and spins, from each other's, or from their own with a further hole, and try no other charge, and r²SCAN takes HSE06's band edges.", "formation_energy_from_the_elements_in_mid_gap": {"about": "The guest comes from its element at 0 K, and any atom that it replaces returns to its own, so no compound limits their chemical potentials. The Fermi level is in the middle of HSE06's gap, and each method has its own lowest charge there. The elements have r²SCAN's structures and magnetic orders in each method, but for weak moments and moves worth under 0.05 eV, and any change that r²SCAN found in a larger supercell is added in each, unless the notes on HSE06 say otherwise. Unless it's noted otherwise, the r²SCAN and rev-vdW-DF2 values are VASP's, shifted by our DFT code's difference from it on single points in r²SCAN. The HSE06 value comes from the same code and supercells as its levels, with no dispersion forces. The rev-vdW-DF2 value comes from single points in VASP on r²SCAN's structures and spins, at each charge within 0.5 eV of the lowest in r²SCAN. HSE06's and rev-vdW-DF2's formation energies haven't been checked against measurements.", "r²SCAN": {"program": "VASP, shifted towards our DFT code", "charge": 0, "energy_eV": 0.76}, "HSE06": {"program": "our DFT code", "charge": 0, "energy_eV": 0.91, "by_charge_with_fermi_level_at_valence_band_top_eV": {"0": 0.91, "−1": 1.26}}, "rev-vdW-DF2": {"program": "VASP, shifted towards our DFT code", "charge": 0, "energy_eV": 0.48}, "agreement": {"on_the_sign": "they agree", "spread_eV": 0.43, "spread_as_percent_of_the_mean_size": 60}}, "explaining_quantities": {"about": "These are for the first supercell, and the charges that came out stable, except those whose energy is only an estimate. Each functional relaxes from the last one's structure, and stops once it's predicted to gain under 8 meV more (16 in r²SCAN, after its first step), so distances may be a few hundredths of an Å off its own minimum, or still the last one's. One k-point can split bonds that should be equal, by as much as 6% for a soft centre in a narrow gap, and so a splitting of that size doesn't show a real distortion. A guest's move off its site may be false too. Orbitals are Kohn–Sham ones at the supercell's one k-point, which misses the band edges, and count from that functional's own valence-band top with no correction for the cell's charge, so they aren't transition levels. The nearest atoms needn't all be bonded.", "host_band_edges_on_r²SCAN's_structure_with_the_mean_potentials_aligned": {"r²SCAN": {"valence_band_top_eV": 0.0, "conduction_band_bottom_eV": 0.08}, "HSE06": {"valence_band_top_eV": -0.49, "conduction_band_bottom_eV": 0.19}}, "host_static_permittivity_in_HSE06_principal_values": [12.0, 12.0, 13.5], "r²SCAN": {"moments_and_shares": "within VASP's atomic spheres", "nearest_atoms_of_the_replaced_atom_Å": {"N": [2.16, 2.16, 2.16, 2.17]}, "by_charge": {"0": {"nearest_atoms_Å": {"N": [2.41, 2.41, 2.42, 2.45]}, "guest_off_its_site_Å": 0.16, "largest_move_of_a_host_atom_Å": 0.39, "the_cell's_moment_μB": 1, "moment_on_the_guest_μB": 0.05, "highest_filled_orbital": {"eV": -0.09, "percent_on_the_guest": 5}, "lowest_empty_orbital": {"eV": 0.17, "percent_on_the_guest": 9}}, "-1": {"nearest_atoms_Å": {"N": [2.4, 2.41, 2.41, 2.45]}, "guest_off_its_site_Å": 0.01, "largest_move_of_a_host_atom_Å": 0.28, "the_cell's_moment_μB": 0, "highest_filled_orbital": {"eV": 0.11, "percent_on_the_guest": 8}, "lowest_empty_orbital": {"eV": 1.46, "percent_on_the_guest": 1}}}}, "HSE06": {"moments_and_shares": "Hirshfeld's and Voronoi's, in our DFT code", "nearest_atoms_of_the_replaced_atom_Å": {"N": [2.16, 2.16, 2.16, 2.17]}, "by_charge": {"0": {"nearest_atoms_Å": {"N": [2.39, 2.39, 2.43, 2.44]}, "guest_off_its_site_Å": 0.16, "largest_move_of_a_host_atom_Å": 0.43, "the_cell's_moment_μB": 1, "moment_on_the_guest_μB": 0.07, "highest_filled_orbital": {"eV": -0.15, "percent_on_the_guest": 2}, "lowest_empty_orbital": {"eV": 1.07, "percent_on_the_guest": 7}}, "-1": {"nearest_atoms_Å": {"N": [2.38, 2.39, 2.39, 2.44]}, "guest_off_its_site_Å": 0.01, "largest_move_of_a_host_atom_Å": 0.27, "the_cell's_moment_μB": 0, "highest_filled_orbital": {"eV": -0.02, "percent_on_the_guest": 4}, "lowest_empty_orbital": {"eV": 2.06, "percent_on_the_guest": 1}}}}, "DD-RSH-CAM": {"moments_and_shares": "Hirshfeld's and Voronoi's, in our DFT code", "nearest_atoms_of_the_replaced_atom_Å": {"N": [2.16, 2.16, 2.16, 2.17]}, "by_charge": {"+1": {"nearest_atoms_Å": {"N": [2.37, 2.41, 2.44, 2.46]}, "guest_off_its_site_Å": 0.15, "largest_move_of_a_host_atom_Å": 0.37, "the_cell's_moment_μB": 2, "moment_on_the_guest_μB": 0.13, "highest_filled_orbital": {"eV": -0.23, "percent_on_the_guest": 0}, "lowest_empty_orbital": {"eV": 1.18, "percent_on_the_guest": 8}}, "0": {"nearest_atoms_Å": {"N": [2.38, 2.38, 2.43, 2.43]}, "guest_off_its_site_Å": 0.16, "largest_move_of_a_host_atom_Å": 0.42, "the_cell's_moment_μB": 1, "moment_on_the_guest_μB": 0.07, "highest_filled_orbital": {"eV": -0.17, "percent_on_the_guest": 2}, "lowest_empty_orbital": {"eV": 1.63, "percent_on_the_guest": 8}}, "-1": {"nearest_atoms_Å": {"N": [2.37, 2.38, 2.39, 2.44]}, "guest_off_its_site_Å": 0.01, "largest_move_of_a_host_atom_Å": 0.26, "the_cell's_moment_μB": 0, "highest_filled_orbital": {"eV": -0.06, "percent_on_the_guest": 3}, "lowest_empty_orbital": {"eV": 2.23, "percent_on_the_guest": 1}}}}}, "structure": {"host": {"relaxed_in": "r²SCAN", "relaxed_by": "our DFT code", "cell": {"a": 3.547, "c": 5.722}, "sites": [["In", "2b", "1/3", "2/3", 0], ["N", "2b", "1/3", "2/3", 0.3794]], "starting_structure": "a measured one from the Crystallography Open Database"}, "defect_in_r²SCAN": {"supercell_vectors_Å": [[10.642, 0.0, 0.0], [5.321, 9.217, 0.0], [0.0, 0.0, 11.444]], "the_16_nearest_atoms_from_the_guest_by_charge_Å": {"0": [["N", 2.07, -1.05, -0.66], ["N", 0.09, 2.32, -0.65], ["N", -2.03, -1.13, -0.7], ["N", 0.06, 0.06, 2.44], ["N", 0.05, 0.05, -3.38], ["In", -1.77, -0.99, -2.83], ["In", 1.88, -0.98, -2.79], ["In", 0.07, 2.15, -2.77], ["In", -1.73, -3.07, 0.14], ["In", -3.55, 0.09, 0.15], ["In", 1.88, -3.01, 0.13], ["In", -1.69, 3.17, 0.13], ["In", -1.71, -0.95, 3.04], ["In", 3.64, 0.09, 0.14], ["In", 1.83, -0.95, 3.02], ["In", 1.86, 3.15, 0.13]], "-1": [["N", -1.96, -1.13, -0.79], ["N", 1.97, -1.13, -0.8], ["N", 0.01, 2.28, -0.79], ["N", 0.0, 0.0, 2.45], ["N", 0.0, 0.0, -3.55], ["In", -3.56, -0.01, -0.01], ["In", -1.79, -3.08, -0.01], ["In", 1.8, -3.07, -0.01], ["In", -1.76, 3.1, -0.01], ["In", 1.78, -1.03, 2.91], ["In", 3.57, -0.01, -0.01], ["In", -1.78, -1.03, 2.91], ["In", 0.0, 2.06, 2.91], ["In", 0.0, 2.08, -2.9], ["In", 1.8, -1.04, -2.9], ["In", 1.78, 3.1, -0.01]]}}}, "notes": {"on all the methods": ["Charges from +1 to −1 were calculated, in a supercell of 72 atoms whose images lie 10.6 Å apart. There, at one mean-value k-point, away from Γ, VASP relaxed 19 defect structures with PBEsol, and then, with r²SCAN, the best at each charge that the defect held. A relaxation stops, often at its first step in the second functional, once it is predicted to gain under 4 meV more in the first or 8 meV in the second (16 after its first step), and that gain is counted. One that runs out of steps may have up to 50 meV left. The size correction (after Kumagai and Oba) uses a static permittivity of 12.0 to 13.5 by axis, from our DFT code's perturbation theory with HSE06. That permittivity may not be converged. Of the structures in PBEsol, 8 began from random distortions, at charges of 0 and −1. Where PBEsol left other forms near the best there, the lowest few were relaxed in r²SCAN too. That stage found no clearly lower state that is counted.", "Only the nearest neighbours are listed, so longer bonds may be left out.", "Every value leaves out spin–orbit coupling.", "The host was relaxed with its symmetry kept. On a coarser k-mesh that both codes took, VASP's gap with the supercell's PAW files differs from our DFT code's in HSE06 by −0.010 eV (−1.4%), and in DD-RSH-CAM by +0.002 eV (+0.3%).", "DD-RSH-CAM's share of exact exchange comes from the electronic permittivity in HSE06, since r²SCAN nearly closes the gap, and wasn't made self-consistent. Fitted to the screening in the random-phase approximation on r²SCAN's bands, its inverse range is 1.35 Å⁻¹.", "The search can still miss a lower structure. In 91 settled defects of a random sample, twelve further random starting structures at each charge that they held lowered the least energy at some Fermi level by over 0.1 eV in 11, in r²SCAN's first supercell. The median of those falls was 0.4 eV (17% of the gap), and the largest 1.9 eV. Counting unstable charges too, 27 of 424 states fell by over 0.1 eV. This record's values include no such further random structures.", "To scale any error here, 0.1 eV is 15% of this crystal's gap in HSE06. The tests and other runs of ours that the methods' notes cite mostly used earlier builds of the programs."], "on r²SCAN": ["Aligned by the mean electrostatic potential, HSE06's valence-band top lies 0.49 eV below r²SCAN's, and its conduction-band bottom 0.11 eV above r²SCAN's, whose gap is 0.08 eV with the supercell's settings. Unless it is said below, a deep level stays put while those edges move, so its depth changes by that edge's shift.", "With r²SCAN, VASP also relaxed the states that are stable or nearly so in a larger supercell, of 140 atoms whose images lie 13.6 Å apart, and corrected them likewise. That changed their energies by +0.04 eV at 0, +0.10 eV at 0 with the hole trapped and −0.12 eV at −1. In that cell they and the perfect crystal were last relaxed with four k-points in place of one, which by itself changed their energies by up to 0.01 eV, except that a state with a trapped or a widely spread carrier kept one, and takes that change from a state without it. The results include those changes, while the structures are the first cell's. Any other charge takes the change of the nearest one that was repeated without a trapped carrier. Counting from the valence-band top, the first cell alone gave no level in the gap. A still larger cell might move (0/−1) by up to as much again, either way.", "At a charge of −1, it has 4 N at 2.40 to 2.45 Å, where In had 4 N at 2.16 Å. At a charge of 0, with one unpaired electron and 37% of the atoms' spin on one N, it has 4 N at 2.41 to 2.45 Å, where In had 4 N at 2.16 Å.", "By these energies the crystal can't form from N₂ at 1000 K and 1 bar (−1.03 eV for N), so the growth that needs the least of that gas is taken, whether or not it is the best.", "The depth of the level (0/−1) is nearly all the valence-band top's move to HSE06's and the size correction, so it may in truth be shallow.", "The chemical potentials rest on energies at 0 K in r²SCAN, by our DFT code, of the elements, the host and any competing phases, each relaxed within its symmetry and searched for lower magnetic states in small cells. Those phases were picked from lists of known and predicted crystals by earlier calculations and learned potentials' estimates, so one may have been missed. Unmeasured cells that seem to be only the host with a little of the guest weren't counted.", "The potentials depend on a compound of which our lists have no measured structure. If it isn't really so stable, the defect would usually cost less."], "on HSE06": ["Our DFT code then relaxed the perfect cell and three of the defect's structures in HSE06, on the same lattice. The perfect cell's atoms hardly moved. The valence-band top and the gap of 0.68 eV are HSE06's by our DFT code for the crystal's own cell, whose atoms were relaxed likewise, but on a k-mesh and with its symmetry kept. That hardly changed the gap.", "At each structure's end our DFT code searched for a lower electronic state, with the net spin free. The atoms were held in that search, so it can miss a state that is lower only once they have moved. For the states that count it found none more than 0.03 eV lower.", "With r²SCAN, VASP also relaxed the states that are stable or nearly so in a larger supercell, of 140 atoms whose images lie 13.6 Å apart, and corrected them likewise. That changed their energies by +0.04 eV at 0 and −0.12 eV at −1. In that cell they and the perfect crystal were last relaxed with four k-points in place of one, which by itself changed their energies by up to 0.01 eV, except that a state with a trapped or a widely spread carrier kept one, and takes that change from a state without it. HSE06 wasn't run in that cell, and its energies at those charges are given the same changes. A still larger cell might move a level by up to as much again, either way. Any other charge takes the change of the nearest one that was repeated without a trapped carrier. Where its own hole is spread and not trapped, that state takes the change of the one without it.", "As the Fermi level rises through the gap, the defect's charge goes from 0 to −1. (0/−1) lies 0.35 eV above the valence-band top and 0.33 eV below the conduction-band bottom. No positive state was found to be stable in the gap.", "Counting from the valence-band top, the study from r²SCAN's energies, in the same gap, has (0/−1) at 0.56 eV.", "At a charge of −1, it has 4 N at 2.38 to 2.44 Å, where In had 4 N at 2.16 Å. At a charge of 0, with one unpaired electron and 68% of the atoms' spin on one N, it has 4 N at 2.39 to 2.44 Å, where In had 4 N at 2.16 Å.", "The defect's own relaxation in HSE06 gained 0.06 eV at 0 and 0.00 eV at −1.", "At a charge of −1 the defect can capture a hole from the valence-band top, which frees 0.35 eV. The atoms then move, by 3.0 amu^½ Å in mass-weighted distance. Any error in HSE06's gap passes into these energies. With the atoms held, the captured hole's level lies near its band as the supercell's own run has that, which needn't be at the edge from which these energies count. So it may be mixed with that band's states, which would weaken the forces, and the relaxation energy, the phonons' energy, the Huang–Rhys factor, the barrier and any emission aren't settled. This hybrid's light, as it's calculated here, wasn't checked against measurement. In r²SCAN a larger supercell with four k-points makes the relaxation energy 53% lower. With those four the defect's level is a partly filled band, which can hide a real Jahn–Teller distortion, so that cell's value may itself be too low. Neither cell's value is known to be right. This capture's own is the first cell's, so it and the distance, Huang–Rhys factor, barrier and emission that go with it can't be trusted. The zero-phonon line doesn't depend on it.", "The search can miss holes that are trapped on separate anions, and the hybrid was given a further start for them only where its notes say so, on one choice of atoms. So a state with several holes may lie lower than any here, by some tenths of an eV or more, which would move or add levels on the valence band's side."], "on DD-RSH-CAM": ["Our DFT code then relaxed the perfect cell and four of the defect's structures in DD-RSH-CAM, on the same lattice. The perfect cell's atoms hardly moved. The valence-band top and the gap of 0.68 eV are DD-RSH-CAM's by our DFT code for the crystal's own cell, whose atoms were relaxed likewise, but on a k-mesh and with its symmetry kept. That hardly changed the gap. DD-RSH-CAM's share of exact exchange falls from 100% at short range to 14% at long range, which is the inverse of the crystal's electronic permittivity, and is half way between at 0.4 Å.", "At each structure's end our DFT code searched for a lower electronic state, with the net spin free. The atoms were held in that search, so it can miss a state that is lower only once they have moved. For the states that count it found none more than 0.03 eV lower.", "At a charge of +1 the defect was also relaxed from this hybrid's state at a charge of 0, with a further hole put on another N nearby, which gave the state that counts, whose gain on relaxing is from there. It takes the larger supercell's change at 0, whatever is said of its own charge.", "With r²SCAN, VASP also relaxed the states that are stable or nearly so in a larger supercell, of 140 atoms whose images lie 13.6 Å apart, and corrected them likewise. That changed their energies by +0.04 eV at 0 and −0.12 eV at −1. In that cell they and the perfect crystal were last relaxed with four k-points in place of one, which by itself changed their energies by up to 0.01 eV, except that a state with a trapped or a widely spread carrier kept one, and takes that change from a state without it. DD-RSH-CAM wasn't run in that cell, and its energies at those charges are given the same changes. A still larger cell might move a level by up to as much again, either way. Any other charge takes the change of the nearest one that was repeated without a trapped carrier. Where its own hole is spread and not trapped, that state takes the change of the one without it.", "As the Fermi level rises through the gap, the defect's charge goes from +1 to 0, then −1. (+1/0) lies 0.30 eV above the valence-band top and 0.38 eV below the conduction-band bottom. (0/−1) lies 0.63 eV above the valence-band top and 0.05 eV below the conduction-band bottom.", "Counting from the valence-band top, the study from r²SCAN's energies, in HSE06's gap of 0.7 eV, has (0/−1) at 0.56 eV. That puts (0/−1) 0.12 eV below HSE06's conduction-band bottom.", "At a charge of −1, it has 4 N at 2.37 to 2.44 Å, where In had 4 N at 2.16 Å. At a charge of 0, with one unpaired electron and 72% of the atoms' spin on one N, it has 4 N at 2.38 to 2.43 Å, where In had 4 N at 2.16 Å. At a charge of +1, with two unpaired electrons and 73% of the atoms' spin on two N, it has 4 N at 2.37 to 2.46 Å, where In had 4 N at 2.16 Å.", "The defect's own relaxation in DD-RSH-CAM gained 0.53 eV at +1, 0.09 eV at 0 and 0.01 eV at −1.", "The level (0/−1) lies so near the conduction-band bottom that the charge −1 may not be stable.", "The search can miss holes that are trapped on separate anions, and the hybrid was given a further start for them only where its notes say so, on one choice of atoms. So a state with several holes may lie lower than any here, by some tenths of an eV or more, which would move or add levels on the valence band's side.", "A further hole began with its spin parallel to the others. "]}, "run_times": ["HSE06 single point, with a search for lower states, in our DFT code, 2 runs (72 atoms): 283 to 1,057 s each on 8 vCPUs (AMD EPYC).", "HSE06 relaxation, with a search for lower states, in our DFT code, 4 runs (72 atoms): 118 to 2,387 s each on 8 vCPUs (AMD EPYC, Intel Xeon).", "HSE06 band edges of the host in our DFT code (4 atoms): 7 s on 16 vCPUs (AMD EPYC).", "HSE06 relaxation of the host's own cell in our DFT code (4 atoms): 11 s on 8 vCPUs (AMD EPYC).", "DD-RSH-CAM single point, with a search for lower states, in our DFT code (72 atoms): 389 s on 8 vCPUs (AMD EPYC).", "DD-RSH-CAM relaxation, with a search for lower states, in our DFT code, 5 runs (72 atoms): 257 to 3,828 s each on 8 vCPUs (AMD EPYC, Intel Xeon).", "DD-RSH-CAM band edges of the host in our DFT code, 2 runs (4 atoms): 10 to 19 s each on 16 vCPUs (AMD EPYC, Intel Xeon).", "DD-RSH-CAM relaxation of the host's own cell in our DFT code (4 atoms): 12 s on 8 vCPUs (AMD EPYC).", "HSE06 single point of a reference in our DFT code, 2 runs (1 atoms): 24 to 29 s each on 8 vCPUs (AMD EPYC).", "r²SCAN single point, with a search for lower states, in our DFT code, 3 runs (72 atoms): 39 to 116 s each on 8 vCPUs (AMD EPYC).", "r²SCAN single point of a reference in our DFT code, 2 runs (1 atoms): 5 to 7 s each on 8 vCPUs (AMD EPYC)."]}